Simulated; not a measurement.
{"formula": "Li4RuH6", "space_group": "R-3c", "property": "lattice thermal conductivity", "of": {"temperature_K": 600}, "method": {"name": "the phonons' Boltzmann equation with three-phonon, four-phonon and isotope scattering, and wave-like tunnelling between branches, on forces from r²SCAN", "program": "The DFT code, phono3py 4.13 and FourPhonon 1.3, with our own scripts for the force constants", "known_error": "In our tests near 300 K, some in PBEsol, crystals that were too anharmonic for this method or had imaginary modes came out at 0.3 to 4 times the measured value."}, "notes": ["The crystal is taken as perfectly ordered, and any mixing of its elements on one kind of site, as in a solid solution, would usually lower the conductivity, and greatly if their masses differ widely.", "An element's sites are numbered in the order in which the structure lists them.", "Wavevectors q are in the reciprocal axes of the conventional cell.", "The remaining notes are on the crystal's structure and ground state.", "The gap in r²SCAN is typically 20 to 30% too narrow, by our tests."], "caution": "Some of these results are doubtful; see the notes after them.", "structure": {"cell": {"a": 8.108, "c": 9.894}, "sites": [["Li", "6a", 0, 0, 0.25], ["Li", "18e", 0.3851, 0, 0.25], ["Ru", "6b", 0, 0, 0], ["H", "36f", 0.0414, 0.1886, 0.3999]], "relaxed_in": "r²SCAN", "starting_structure": "a calculated one from the Materials Project"}, "values": {"conductivity_W_per_m_K": null}, "ground_state": {"method": "r²SCAN", "program": "dft", "energy_above_hull_meV_per_atom": 0, "magnetic_order": "none"}, "notes_on_the_results": {"notes": ["The conductivity isn't settled, since the calculation gives its phonons a mean width of 18.3% of their frequencies, counting none as over 100%, which is too wide for the method, whose limit is 8%. That width may be the method's error, since the crystal has stiff bonds, with phonons up to 1837 cm⁻¹, and where such bonds swing, as in a molecular ion, this method can overstate four-phonon scattering. Without four-phonon scattering, whose calculated rates are unsure once they are so high, the mean width would be 7.3%. The fitted force constants give no imaginary phonon.", "The solution itself came to 1.97 W/(m K), as a mean over directions. That and the figures below may be far off, and count as no values. In our tests, crystals that were too anharmonic mostly came out at 0.4 to 0.9 times their measured conductivities, but CuI at 4 times. The force constants were fitted to the forces in 64 randomly displaced supercells, with Born charges found by perturbation theory with r²SCAN.", "By direction, the solution came to 1.86 W/(m K) in the plane of a and b, and 2.20 along c.", "The heat capacity is 3.75 MJ/(m³ K). In displacements as large as classical thermal motion's, the cubic forces are 29% of the harmonic ones. The strongest bonds set that figure, which says little of a loosely held atom. Over all the modes, most of which carry little heat, the phonons' widths are on average 18.3% of their frequencies, and would be 7.3% without four-phonon scattering. Four-phonon collisions make 28% of the scattering of those that carry the heat.", "Half of the heat is carried by phonons below 75 cm⁻¹, and nine tenths below 162, in a spectrum that reaches 1837 and whose widest gap runs from 873 to 1463. Half is carried by free paths of over 4.9 nm, in modes that hold 0.99% of the heat capacity. Half is carried by phonons that are faster than 3.4 km/s, and half by those that live longer than 1.3 ps. These medians follow whichever modes still carry the heat, so more scattering can raise them.", "By frequency, in steps of 50 cm⁻¹ from zero, the shares of the heat are 23, 47, 19, 4, 2, 1 and 2%, with 3% above 350. By branch, counted from the lowest at each wavevector, the first 6 carry 22, 33, 23, 6, 4 and 1%, and the other 60 together 11%.", "These are the 8 modes with the largest shares of the heat on this mesh of 375 wavevectors, each with its number of equivalent wavevectors, its frequency, speed and lifetime, and their joint share: branch 3 at q = (1/5, 0, 0), ×6, 53 cm⁻¹, 5.3 km/s, 3.2 ps, 5.4%; branch 2 at q = (1/5, 0, 0), ×6, 34 cm⁻¹, 3.6 km/s, 6.1 ps, 4.8%; branch 2 at q = (0, 1/5, 1/5), ×6, 46 cm⁻¹, 4.6 km/s, 3.6 ps, 3.6%; branch 2 at q = (1/5, 0, 1/5), ×6, 46 cm⁻¹, 4.7 km/s, 3.3 ps, 3.5%; branch 1 at q = (0, 1/5, 1/5), ×6, 38 cm⁻¹, 3.3 km/s, 4.5 ps, 2.3%; branch 3 at q = (1/5, 0, 1/5), ×6, 56 cm⁻¹, 4.8 km/s, 1.9 ps, 2.2%; branch 1 at q = (1/5, 1/5, 1/5), ×12, 58 cm⁻¹, 4.1 km/s, 1.6 ps, 2.1%; branch 1 at q = (1/5, 0, 1/5), ×6, 40 cm⁻¹, 3.4 km/s, 3.5 ps, 1.9%. The modes nearest Γ also stand for the longer waves that the mesh misses, so their shares, and those of the lowest frequencies, depend on the mesh. The four-phonon rates are sampled at random, so the lifetime and share of a mode that is scattered mostly that way can be far off.", "It would be 29% higher without four-phonon scattering, the same with one isotope of each element, and the same by relaxation times, which treat every collision as resisting the flow. Tunnelling between modes gives 40% of it, or 0.79 W/(m K), which is left out of the shares of the heat above. Our own correction for the longest sound waves, which phono3py's mesh samples poorly, gives 8% of the conductivity. In grains of 100 nm, whose walls scatter every phonon, it is 1.88 W/(m K), or 95% as much. That includes 0.79 W/(m K) of tunnelling, which was calculated again with the walls' scattering added to the modes' widths. Of the heat in those grains, tunnelling aside, half is carried below 80 cm⁻¹ and nine tenths below 170, and the lowest three branches carry 76%. With tunnelling, the conductivity within such a grain is 1.77 W/(m K) along a, 1.77 along b and 2.09 along c. Tunnelling isn't calculated again for the mean values without four-phonon scattering and with one isotope of each element, but is held at 0.79 W/(m K).", "By the fitted force constants, the lowest optical mode at Γ is 148 cm⁻¹, moving the atoms mostly perpendicular to c, with 100% of its kinetic energy on Li (100% on Li2); and the lowest mode of the waves that double the cell, at q = (0, 1/2, 1), is 69 cm⁻¹, with 80% of its kinetic energy on Ru and 16% on Li (12% on Li2). A mode can be low because its atoms are heavy, so these shares needn't show which atom is held most loosely.", "At 600 K its phonons are strongly damped. Heat then also shifts their frequencies, which is left out, and can change the value by a third or more. The widths and the four-phonon share may be too high, and the conductivity too low, since the crystal has stiff bonds, with phonons up to 1837 cm⁻¹, and where such bonds swing, as in a molecular ion, this method can overstate four-phonon scattering. Hydrogen's zero-point motion is large, and its effect on the force constants is left out. In our test, r²SCAN gave LiH 1.5 times its measured conductivity, and NaH 3 times a pressed pellet's.", "A separate calculation of its harmonic spectrum, by frozen waves, found no imaginary mode at its own wavevectors."]}, "run_times": {"this_property": ["Drawing of randomly displaced supercells: 3 s on 4 vCPUs (AMD EPYC).", "r²SCAN single point, 68 runs: from 4 s (66 atoms, 2×2×2 k-mesh) to 18 s (110 atoms, 16 k-points) on 16 vCPUs (AMD EPYC), summing to 9.2 min.", "r²SCAN DFPT permittivity and Born charges with their ground state (22 atoms, 108 k-points, further k-points of its own for the field's response): 9 s on 16 vCPUs (AMD EPYC).", "phono3py and FourPhonon, phonon Boltzmann transport with three-phonon scattering and randomly sampled four-phonon processes, after a fit of force constants to given forces (22 atoms, 375 three-phonon q-points): 4.7 min on 16 vCPUs (AMD EPYC).", "Together these used 3.8 vCPU-hours."]}}